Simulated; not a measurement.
{"formula": "SnS", "space_group": "Pnma", "property": "Mössbauer parameters", "of": {"nucleus": "119Sn"}, "method": {"name": "r²SCAN+rVV10", "program": "dft", "known_error": "In our tests its isomer shifts missed 27 measured ones by 0.12 mm/s on average, and its splittings were typically a quarter off, and too large for tin(II)."}, "notes": ["The parameters are for atoms at rest. Velocities are for the γ ray of 23.87 keV. The splitting has the sign of eQVzz, for the excited level's tabulated quadrupole moment Q of −132 mb (Stone, IAEA, INDC(NDS)-0833, 2021).", "The isomer shift is against CaSnO₃ or SnO₂, from the density at the nucleus by a straight line that is fitted to the measured shifts of 27 sites. How well it ranks similar crystals hasn't been tested.", "Spin–orbit coupling is left out, which can move the gradients at and beside Sn. In our tests it moved some heavy elements' by next to nothing, and Bi's in Bi₂Se₃ by over half.", "The remaining notes are on the crystal's structure and ground state.", "A crystal with this formula and space group has been made, but this one began from another, predicted structure, and needn't have the same arrangement of atoms."], "caution": "The crystal's structure or ground state is in some doubt; see the notes after the results.", "values": {"sites": {"Sn": {"isomer_shift_mm_per_s": 3.32, "quadrupole_splitting_mm_per_s": 1.02, "Vzz_1e21_V_per_m2": -12.1, "asymmetry": 0.32, "Vzz_axis": "at 51° to its shortest bond (to S)"}}}, "structure": {"cell": {"a": 8.415, "b": 3.935, "c": 5.91}, "sites": [["Sn", "4c", 0.119, 0.25, 0.1781], ["S", "4c", 0.1735, 0.25, 0.618]], "relaxed_in": "r²SCAN+rVV10", "starting_structure": "a calculated one from the Alexandria database"}, "ground_state": {"method": "r²SCAN+rVV10", "program": "dft", "energy_above_hull_meV_per_atom": 11, "magnetic_order": "none"}, "notes_on_the_results": {"notes": ["By Löwdin's projections, Sn's valence shell holds 1.77 s and 1.78 p electrons, of which the p orbital along the axis of Vzz holds 0.70 electrons, and the two across it 0.54 each on average. These counts move charge from anions to cations, so they compare only between sites with like neighbours, and to about 0.03 electron. In our tests an imbalance of under 0.2 electron followed the gradient poorly. In a few test crystals an s electron was worth about +3.6 mm/s of shift, and a p electron −0.4.", "The remaining notes are on the crystal's structure and ground state.", "The crystal lies 11 meV per atom above another structure of this formula, a measured one (COD 8104281) in space group Pnma too but with its atoms arranged differently.", "In r²SCAN+rVV10, a gap as narrow as this crystal's is often half the real one, or less."]}, "run_times": {"this_property": ["r²SCAN+rVV10 single point with electric field gradients (8 atoms, 210 k-points): 11 s on 4 vCPUs (AMD EPYC).", "r²SCAN+rVV10 single point (8 atoms, 210 k-points): 15 s on 4 vCPUs (AMD EPYC).", "Together these used 1.7 vCPU-minutes."]}}